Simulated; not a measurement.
{"property": "binding of a point defect to a dislocation", "host": "InP", "host_structure": "zinc-blende", "dislocation": "perfect 60° dislocation", "burgers_vector": "1/2⟨110⟩, 4.18 Å long", "line": "⟨110⟩", "glide_plane": "{111}", "core": "P core", "form": "glide set, with a 5/7 ring and a single period (rings as seen along the line)", "defect": "C in place of P", "series": ["Substitutes for P, and its vacancy, at the perfect 60° dislocation (P core) in InP, by defect", "C in place of P at the dislocations of InP, by dislocation"], "definition": "The defect's energy in the perfect crystal less that at its best place found at the core, each over the same cell without it, so that a positive value means attraction. The defect is defined by the atoms added and removed, and may take any shape. The main value has the Fermi level 63% of the way up each method's own gap, which is about as near to the middle as the clean cores stay neutral in HSE06, and on each side the charge that HSE06 makes stable there, among those found. The cores' own bands keep their filling.", "cell": "A periodic cell of 576 atoms, 16.7 Å long along the line, has two straight dislocations of opposite sign. Each lies 20 Å from the nearest other, and the cell was strained to cancel its mean stress, except along the line. They were begun undissociated, and the cell is too small for widely split partials. The two cores are chemically unlike, and can carry opposite charges, which shifts each one's electrostatic potential. One dislocation takes the defect.", "method": "Plane-wave PAW DFT in our DFT code, at 0 K, with no vibrations or spin–orbit coupling. Every run has a cutoff of 330 eV (the middle of its fade, and below the program's default for many elements) and Gaussian smearing of 0.01 eV. r²SCAN relaxed the structures, at its own lattice. The values in HSE06 and a dielectric-dependent r²SCAN hybrid (10.3% exact exchange, which is 1/ε∞ in r²SCAN) are single points on those. Each supercell's energy follows our DFT code's search for lower electronic states, magnetic ones included. The reference is a perfect supercell of 576 atoms with the same length along the line. Forces are under 0.02 eV/Å, at the k-point (¼, ¼, ¼). Charged cells have Kumagai and Oba's correction, with r²SCAN's static permittivity (a mean of 12.7), and the two cells are aligned by the potential at the atoms farthest from the cores. A charge counts only where our own test finds its carriers bound to the defect, and not spread through the cell or along a core. A carrier that only a hybrid's own relaxation would trap is missed.", "search": "At the core the learned potential PET-MAD made 57 relaxations, from unlike sites and from random leaps. At each charge of the main search another learned potential relaxed 37 starts. DFT relaxed 33 structures: the lowest of those and some sites picked for their strain or bonding, and at other charges its own lowest and some with a bond opened. The perfect crystal was searched likewise, with 3 in DFT.", "known_errors": "This kind of calculation missed its small check against measurements. In Si, r²SCAN binds neutral O 44% and neutral B 90% more strongly than measured, and neutral Au 53% more weakly, though measurements average over sites. A weaker check of sites, mostly against images of nitride alloys, passed with 9 of 10: in eight cases in GaN, AlN and diamond (four from one experiment) r²SCAN puts the solute on the observed side of the core, as its size alone would, and in GaN it picks the dislocation that gathers more Al, but not the one that gathers more Mg. Binding energies in other hosts, and the charge levels, are unchecked. In 15 repeats, a cell with 1.8 times the atoms changed r²SCAN's binding by 0.025 eV (3%) on average, and by up to 0.08 eV (20%) for a charged dopant in GaAs. In 5, a longer line changed it by 0.016 eV (1%) on average. In 29 random cases, two searches from different seeds, one twice as wide and neither with exchanges of atoms, gave main values within 0.05 eV in 25. For a vacancy and an interstitial in SiC they differed by 0.6 and 0.7 eV (19 and 66%). In 6 cases the energy at some charge differed by over 0.1 eV, so the other charges and the levels are less sure. On 67 bindings in 14 semiconductors, r²SCAN in VASP differed by 0.024 eV (2%) on average, and at most by 0.18 eV (43%), for Cu in InP. That leaves out five in which VASP ended in another spin state, and those in which it gave no value. In 58 tests of r²SCAN, PBEsol and RPBE on small cells, these settings gave forces within 0.5% of those at 600 eV with the default cores.", "doubts": ["A charged defect's binding here includes the electrostatic potential of a charged line, which depends on the distance to the other core, and in a real crystal on its screening."], "charge": {"at_the_core": 1, "in_the_perfect_crystal": -1}, "binding_energy_eV": {"r²SCAN": 0.91, "HSE06": 1.09, "dielectric-dependent r²SCAN hybrid": 0.87}, "agreement": "All find attraction. They span 0.22 eV, or 23% of their mean size.", "by_charge": {"+3": {"r²SCAN at the core": "4 In at 2.17–2.19 Å, 0.0 μB, but not stable while the clean core is neutral, so the core itself may hold these carriers", "r²SCAN in the perfect crystal": "not calculated"}, "+2": {"r²SCAN at the core": "1 P + 3 In at 1.75–2.30 Å, 1.0 μB, but not stable while the clean core is neutral, so the core itself may hold these carriers", "r²SCAN in the perfect crystal": "not calculated"}, "+1": {"r²SCAN at the core": "1 P + 3 In at 1.79–2.28 Å, 0.0 μB", "r²SCAN in the perfect crystal": "leaves holes in a band"}, "0": {"r²SCAN at the core": "1 P + 3 In at 1.80–2.28 Å, 1.0 μB", "r²SCAN in the perfect crystal": "leaves holes in a band"}, "−1": {"r²SCAN at the core": "4 In at 2.18–2.20 Å, 0.0 μB", "r²SCAN in the perfect crystal": "4 In at 2.22 Å, 0.0 μB", "binding_eV": {"r²SCAN": 0.26, "HSE06": 0.28}}}, "charge_levels": {"about": "Transitions between the charges that count, in eV above the perfect crystal's valence edge, so with no shallow, hydrogen-like ones. HSE06 has only the charges that r²SCAN makes stable, or nearly so, in or near its gap, at the core or in the crystal. The core's are given only within the window in which the clean core stays neutral, as judged by the clean array's bands and by opening or forming a bond to trap two carriers, with like trials of one.", "r²SCAN": {"crystal's_gap": 1.03, "in_the_perfect_crystal": "none found", "window": [0.53, 0.89], "at_the_core": "none found", "binding_eV_with_the_Fermi_level_at_the_window's_ends": [1.15, 0.43]}, "HSE06": {"crystal's_gap": 1.36, "in_the_perfect_crystal": "none found", "window": [0.81, 1.2], "at_the_core": "none found", "binding_eV_with_the_Fermi_level_at_the_window's_ends": [1.18, 0.4]}}, "by_place": {"about": "r²SCAN's binding at each unlike place that it relaxed, with the charge −1 there and in the perfect crystal.", "columns": ["x from the core's middle (Å)", "y", "the clean site's volume (% over the crystal's)", "nearest atoms", "binding (eV)"], "rows": [[-4.1, -3.2, -5.3, "4 In at 2.18–2.20 Å", 0.26], [-0.6, -3.4, -7.0, "4 In at 2.16–2.19 Å", 0.25], [-1.0, -0.1, -9.4, "1 P + 3 In at 1.85–2.25 Å", 0.19], [11.0, 10.5, -0.1, "4 In at 2.22 Å", 0.04, "between the dislocations"], [0.0, -0.3, -9.4, "2 P + 2 In at 1.81–2.43 Å", 0.03], [-1.0, -0.1, -9.4, "1 P + 3 In at 1.82–2.27 Å", 0.01], [1.0, -0.3, 1.0, "1 P + 2 In at 1.73–2.17 Å", -0.19], [-1.3, 3.6, 6.7, "4 In at 2.24–2.30 Å", -0.34]]}, "structures_in_r²SCAN": {"about": "Of the main states. Atoms are given in Å from the guest, with z along the line, and at the core y normal to {111}. The crystal's nearest neighbours are 2.56 Å apart. A Löwdin charge depends on its basis, and suits only a comparison of the two places.", "clean_core": {"period_ang": 4.18, "in_8.35_ang_of_line": {"rings_of_3_4_5_or_7_atoms": {"5": 2, "7": 6}, "atoms_without_their_four_usual_neighbours": {"P bonded to 2 In and 1 P": 2, "P bonded to 3 In and 1 P": 2}}, "shortest_and_longest_bonds_ang": {"In–P": [2.49, 2.72], "P–P": [2.21, 2.21]}, "least_and_greatest_bond_angle_deg": [83, 136]}, "at_the_core": {"ang_from_the_core's_middle": 1.0, "side": "level with its middle", "clean_site's_Voronoi_volume_percent_over_the_crystal's": -9.4, "clean_site's_neighbours": {"In": 3, "P": 1}, "electron's_potential_energy_at_the_clean_site_over_the_far_atoms'_eV": -0.2, "nearest_atoms": "1 P + 3 In at 1.79–2.28 Å", "ang_off_its_site": 0.22, "host_atoms_that_moved_over_0.3_bonds": 1, "Lowdin_charge_e": -0.8, "moment_added_to_the_cell_muB": 0.0, "charge_correction_eV": 0.06, "atoms": ["C 0.00 0.00 0.00", "P 1.76 -0.16 -0.28", "In -1.01 1.06 -1.68", "In -0.63 0.96 1.92", "In -0.74 -2.15 -0.18", "P 2.06 -0.19 -2.66", "P 0.11 -0.04 -3.70", "In 2.54 -2.45 1.19", "P 0.28 -3.28 1.82", "P -3.24 0.26 2.15", "P -3.48 0.29 -1.96", "P -0.26 3.58 -1.84", "P 0.33 -3.42 -2.19", "In 4.02 1.11 0.47", "P -0.18 3.55 2.26", "P 0.14 0.05 4.25", "P -3.06 -3.15 -0.12"]}, "in_the_perfect_crystal": {"nearest_atoms": "4 In at 2.22 Å", "ang_off_its_site": 0.0, "host_atoms_that_moved_over_0.3_bonds": 0, "Lowdin_charge_e": -0.84, "moment_added_to_the_cell_muB": 0.0, "charge_correction_eV": 0.05, "atoms": ["C 0.00 0.00 0.00", "In 2.09 0.74 0.00", "In 0.00 -2.22 0.00", "In -1.04 0.74 -1.82", "In -1.05 0.74 1.82", "P 1.18 -3.35 2.04", "P -2.35 -3.35 0.00", "P -3.54 0.01 -2.06", "P 1.18 -3.35 -2.04", "P -3.54 0.01 2.06", "P 3.55 0.01 2.04", "P 2.38 3.33 0.00", "P -1.19 3.33 2.06", "P 3.55 0.01 -2.04", "P -1.19 3.33 -2.06", "P -0.02 0.01 4.10", "P -0.02 0.01 -4.11"]}}, "run_times": ["r²SCAN relaxation of the host alone in the dipole's cell, with a search for lower electronic states, in our DFT code (576 atoms): 53 s on one H200.", "a search of a defect's sites and shapes, with the learned potential PET-MAD, 2 runs (576 atoms): 189 to 222 s each on 16 vCPUs (AMD EPYC, Intel Xeon).", "r²SCAN relaxation of the defect in the dipole's cell, with a search for lower electronic states, in our DFT code, 33 runs (576 atoms): 51 to 144 s each on one H100.", "relaxations with a learned potential, and not DFT, 8 runs (576 atoms): 2 to 14 s each on one shared H100.", "r²SCAN relaxation of the host after the guest has left, in the dipole's cell, with a search for lower electronic states, in our DFT code, 9 runs (576 atoms): 53 to 73 s each on one H100.", "HSE06 single point of the defect in the dipole's cell, with a search for lower electronic states, in our DFT code, 5 runs (576 atoms): 124 to 135 s each on one H100.", "HSE06 single point of the host alone in the dipole's cell, with a search for lower electronic states, in our DFT code (576 atoms): 116 s on one H100.", "r²SCAN relaxation of carriers that the clean core traps, in the dipole's cell, with a search for lower electronic states, in our DFT code (576 atoms): 379 s on one H200.", "HSE06 single point of carriers that the clean core traps, in the dipole's cell, with a search for lower electronic states, in our DFT code (576 atoms): 240 s on one H200.", "r²SCAN relaxation of carriers that the clean core traps, in the dipole's cell, with a search for lower electronic states, in our DFT code, 7 runs (576 atoms): 55 to 415 s each on one H100.", "HSE06 single point of carriers that the clean core traps, in the dipole's cell, with a search for lower electronic states, in our DFT code, 2 runs (576 atoms): 127 to 142 s each on one H100.", "dielectric-dependent r²SCAN hybrid single point of the defect in the dipole's cell, with a search for lower electronic states, in our DFT code (576 atoms): 164 s on one H100.", "dielectric-dependent r²SCAN hybrid single point of the host alone in the dipole's cell, with a search for lower electronic states, in our DFT code (576 atoms): 153 s on one H100.", "r²SCAN relaxation of the host alone in the perfect supercell, with a search for lower electronic states, in our DFT code (576 atoms): 46 s on one H100.", "r²SCAN relaxation of the defect in the perfect supercell, with a search for lower electronic states, in our DFT code, 3 runs (576 atoms): 51 to 104 s each on one H100.", "HSE06 single point of the defect in the perfect supercell, with a search for lower electronic states, in our DFT code (576 atoms): 135 s on one H100.", "HSE06 single point of the host alone in the perfect supercell, with a search for lower electronic states, in our DFT code (576 atoms): 111 s on one H200.", "dielectric-dependent r²SCAN hybrid single point of the defect in the perfect supercell, with a search for lower electronic states, in our DFT code (576 atoms): 164 s on one H100.", "dielectric-dependent r²SCAN hybrid single point of the host alone in the perfect supercell, with a search for lower electronic states, in our DFT code (576 atoms): 148 s on one H200."]}